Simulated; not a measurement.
{"formula": "GeNb(PO4)3", "space_group": "R3c", "property": "Bader charges", "method": {"name": "r²SCAN, with Bader's analysis of the density", "program": "our DFT code", "known_error": "In our tests on over 100 crystals, our DFT code's and VASP's mean charges of an element differed by 0.01 e in the median, and by about 0.3 e at most, in perchlorates, where our DFT code's match a calculation with all the electrons."}, "notes": ["Sites are numbered by element in the order of the structure's list, and are given only where an element's atoms differ by 0.05 e or more.", "A Bader charge is not an oxidation state: in a salt it's usually smaller, and in an alloy it also counts how the atoms share the space.", "Our own script averages the atoms' charges, and gives any maximum of the density on a bond between two like atoms of a non-metal or metalloid to those atoms.", "The remaining notes are on the crystal's structure and ground state.", "In a wide-gap oxide of Ti, V, Nb, Ta, Mo or W, the gap in r²SCAN is typically 0 to 15% below the measured edge of absorption, by our tests."], "values": {"mean_charges_e": {"Ge": 2.76, "Nb": 3.04, "P": 3.93, "O": -1.47}, "charges_of_unlike_sites_e": {"O1": -1.41, "O2": -1.51, "O3": -1.45, "O4": -1.49}, "mean_basin_volumes_Å3": {"Ge": 5.7, "Nb": 8.8, "P": 2.7, "O": 15.9}}, "structure": {"cell": {"a": 8.474, "c": 21.699}, "sites": [["Ge", "6a", 0, 0, -0.0007], ["Nb", "6a", 0, 0, 0.2169], ["P", "18b", 0.0231, 0.2924, 0.104], ["O", "18b", 0.0166, 0.2045, 0.7625], ["O", "18b", 0.0523, 0.2049, 0.0472], ["O", "18b", 0.1606, 0.4732, 0.828], ["O", "18b", 0.193, 0.4747, 0.1131]], "relaxed_in": "r²SCAN", "starting_structure": "a calculated one from the Materials Project"}, "ground_state": {"method": "r²SCAN", "program": "our DFT code", "energy_above_hull_meV_per_atom": 1, "magnetic_order": "none"}, "notes_on_the_results": {"notes": ["The basins leave out 5% of the cell, where the density is under 0.001 electrons per bohr³."]}, "run_times": {"this_property": ["Our DFT code, r²SCAN single point with Bader charges (34 atoms, 108 k-points): 35 s on 16 vCPUs (AMD EPYC)."]}}